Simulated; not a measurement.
{"formula": "MgFeO(BO3)", "space_group": "Pnma", "property": "electronic permittivity and Born charges", "method": {"name": "HSE06 perturbation theory, with the ions held, on the structure from r²SCAN+U (U = 2.5 eV on Fe), in its magnetic order and averaged over that order's domains", "program": "dft", "known_error": "In our tests of HSE06 on 15 magnetic insulators, beside four in which it gave no value or didn't finish, the electronic permittivity was typically 6% from the measured one, and no crystal's mean error was much over 10%, except in two compounds of Eu, whose values were 20 and 51% too high."}, "notes": ["The indices and the reflectance, at normal incidence, hold well below the gap and above the vibrations, and the polarisability is by Clausius and Mossotti's relation. A single permittivity is a mean over directions, and the single index and the reflectance follow from the mean electronic permittivity. The principal indices are listed lowest first, and the birefringence is their spread.", "Tensors have x along a and y in the plane of a and b, and a Born tensor is that of the atom at its site's listed position, with a row for each direction of the field. An element's sites are numbered in the structure's order.", "The structure's stability wasn't tested in HSE06.", "The remaining notes are on the crystal's structure and ground state.", "In our tests on oxides, the gap in r²SCAN with a U missed measured ones by 0.5 eV on average, and was about as often too wide as too narrow.", "r²SCAN+U can choose the wrong magnetic order, or give one to a crystal that really has none."], "values": {"electronic_permittivity": 3.64, "refractive_index": 1.91, "principal_refractive_indices": [1.876, 1.887, 1.959], "birefringence": 0.083, "reflectance_below_the_gap": 0.097, "electronic_polarisability_Å3_per_formula_unit": 7.55, "electronic_permittivity_tensor": [[3.56, 0, 0], [0, 3.84, 0], [0, 0, 3.52]], "born_charges_e": [{"site": "Mg", "mean": 2.22, "tensor": [[2.44, 0, -0.13], [0, 2.06, 0], [-0.39, 0, 2.17]]}, {"site": "Fe", "mean": 3.48, "tensor": [[3.2, 0, 0.48], [0, 4.24, 0], [0.26, 0, 2.99]]}, {"site": "B", "mean": 2.19, "tensor": [[2.71, 0, 0.88], [0, 0.72, 0], [0.08, 0, 3.13]]}, {"site": "O1", "mean": -2.12, "tensor": [[-1.87, 0, -0.26], [0, -2.69, 0], [-0.03, 0, -1.8]]}, {"site": "O2", "mean": -1.82, "tensor": [[-2.56, 0, -0.26], [0, -1.29, 0], [-0.02, 0, -1.61]]}, {"site": "O3", "mean": -2.06, "tensor": [[-2.09, 0, -0.92], [0, -1.79, 0], [-0.65, 0, -2.3]]}, {"site": "O4", "mean": -1.89, "tensor": [[-1.83, 0, -0.21], [0, -1.25, 0], [0.07, 0, -2.58]]}]}, "structure": {"cell": {"a": 9.279, "b": 3.099, "c": 9.394}, "sites": [["Mg", "4c", 0.1023, 0.25, 0.1858], ["Fe", "4c", 0.116, 0.25, 0.5721], ["B", "4c", 0.1678, 0.25, 0.8724], ["O", "4c", 0.008, 0.25, 0.3853], ["O", "4c", 0.0236, 0.25, 0.8665], ["O", "4c", 0.24, 0.25, 0.0031], ["O", "4c", 0.248, 0.25, 0.7465]], "relaxed_in": "r²SCAN+U (U = 2.5 eV on Fe)", "starting_structure": "a calculated one from the Materials Project"}, "ground_state": {"method": "r²SCAN+U", "program": "dft", "energy_above_hull_meV_per_atom": 8, "magnetic_order": "antiferromagnetic"}, "run_times": {"this_property": ["HSE06 single point (56 atoms, 12 k-points, spin-polarised): 99 s on 16 vCPUs (AMD EPYC).", "HSE06 DFPT permittivity and Born charges with their ground state (56 atoms, 12 k-points, further k-points of its own for the field's response, spin-polarised): 17 min on 32 vCPUs (AMD EPYC).", "Together these used 9.3 vCPU-hours."]}}